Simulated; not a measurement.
{"formula": "HgCd3S4", "space_group": "P-43m", "property": "point defect", "of": {"defect": "F on S's site"}, "method": {"name": "r²SCAN+rVV10 supercell at one k-point, searched from several starting structures in PBEsol, corrected for its size, and set against HSE06's band edges", "program": "VASP 6.6.1, with our DFT code for the band edges and the permittivity, and pydefect 0.10.1 for the correction", "known_error": "Twenty donors' levels were 0.15 eV from measured ones on average, but the seven deeper than 0.1 eV were 0.4 off and the worst 1.4; formation energies were 0.5 eV off for Schottky and Frenkel pairs, nearly all in halides, and a like calculation of neutral oxygen vacancies was 0.8 eV off."}, "notes": ["Charges from +1 to −1 were calculated, in a supercell of 48 atoms whose images lie 10.2 Å apart. There, at one mean-value k-point, away from Γ, VASP relaxed twelve defect structures with PBEsol, and then, with r²SCAN+rVV10, the best at each charge that the defect held. A relaxation stops, often at its first step in the second functional, once it is predicted to gain under 4 meV more in the first or 8 meV in the second, and that gain is counted. One that runs out of steps may have up to 50 meV left. The size correction (after Kumagai and Oba) uses a static permittivity of 11.4.", "The remaining notes are on the crystal's structure and ground state.", "Without spin–orbit coupling, a narrow gap in r²SCAN+rVV10 of a compound of Sb, Te, Hg or Tl can be too wide as well as too narrow."], "caution": "Some of these results are doubtful; see the notes after them.", "structure": {"cell": {"a": 5.861}, "sites": [["Hg", "1a", 0, 0, 0], ["Cd", "3c", 0, 0.5, 0.5], ["S", "4e", 0.2518, 0.2518, 0.2518]], "relaxed_in": "r²SCAN+rVV10", "starting_structure": "a calculated one from the Alexandria database"}, "values": {"host_band_gap_eV": 1.66, "stable_charges": [1, -1], "further_charges_may_be_stable": true, "transition_levels": [{"charges": "+1/-1", "above_valence_band_eV": 1.57, "below_conduction_band_eV": 0.1}], "formation_energy_with_fermi_level_at_valence_band_top_eV": {"+1": -0.17, "-1": 2.96}, "formation_energy_with_fermi_level_in_mid_gap_eV": 0.66, "growth_for_these_energies": {"favours_the_defect": "most", "chemical_potentials_from_elements_at_0_K_eV": {"F": -3.25, "S": -0.48}, "in_equilibrium_with": ["the phases into which the crystal would decompose, in its place", "elemental Hg", "solid CdS from the Materials Project", "solid HgS from the Materials Project", "solid CdF₂ from the Materials Project"]}}, "ground_state": {"method": "r²SCAN+rVV10", "program": "our DFT code", "energy_above_hull_meV_per_atom": 15, "magnetic_order": "none"}, "notes_on_the_results": {"notes": ["Aligned by the mean electrostatic potential, HSE06's valence-band top lies 0.36 eV below r²SCAN+rVV10's, and its conduction-band bottom 0.27 eV above r²SCAN+rVV10's, whose gap is 1.03 eV with the supercell's settings. These values leave out spin–orbit coupling, which hardly changes the ground state's gap. Unless it is said below, a deep level stays put while those edges move, so its depth changes by that edge's shift.", "The level (+1/−1) takes more than one electron at once, but there the charge 0 lies 0.08 eV higher by a hydrogen-like estimate, so near that a negative U isn't shown.", "At a charge of +1, it has 3 Cd at 2.35 Å, where S had 3 Cd at 2.53 Å and 1 Hg at 2.56 Å (of which 1 Hg is now 3.59 Å away), and lies 0.5 Å off the site. At a charge of −1, it has 3 Cd at 2.25 to 2.46 Å, where S had 3 Cd at 2.53 Å and 1 Hg at 2.56 Å (of which 1 Hg is now 2.99 Å away), and lies 1.3 Å off the site, and one Hg atom has moved 0.9 Å towards the defect's site.", "These energies put the crystal 15 meV per atom above its competing phases of other formulas, which is within the functional's error, so it is taken as level with them, which narrows the chemical potentials' range or fixes them.", "F₂ is taken as no richer than at 1000 K and 1 bar, and all else is at 0 K. With the Fermi level less than 0.17 eV above the valence-band top its energy is below zero, so it would form until it had pushed the Fermi level back.", "The level (+1/−1) lies so near the conduction-band bottom that the charge −1 may not be stable. Only the nearest neighbours are listed, so longer bonds may be left out."]}, "run_times": {"this_property": ["Our DFT code, r²SCAN single point, 2 runs (8 atoms): 5 s (54 k-points) and 10 s (256 k-points) on 4 vCPUs (AMD EPYC).", "Our DFT code, r²SCAN single point with band energies, 3 runs (8 atoms): from 6 s (5×5×5 k-mesh, bands at 4 k-points) to 8 s (54 k-points, bands at 19 k-points) on 4 vCPUs (AMD EPYC), summing to 21 s.", "Our DFT code, HSE06 single point (8 atoms, 5×5×5 k-mesh): 24 s on 16 vCPUs (AMD EPYC).", "Our DFT code, r²SCAN DFPT Γ-point phonons, permittivity and Born charges with their ground state (8 atoms, 108 k-points, 500-point k-mesh for the density and further k-points of its own for the field's response): 48 s on 16 vCPUs (AMD EPYC).", "pydefect, finite-size charge corrections, 11 runs: 2 s each on 4 vCPUs (Intel Xeon), summing to 22 s.", "Its runs, timed or not, include those on the perfect crystal, and any on an element, but not those behind its hull of competing phases."]}}